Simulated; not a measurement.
{"formula": "PbCu2O2", "space_group": "C2/c", "property": "relaxed structure and ground state", "method": {"name": "HSEsol", "program": "dft", "in_general": "The crystal is relaxed with density functional theory in a plane-wave PAW code, using HSEsol, a hybrid of PBEsol with a quarter of exact exchange at short range, with spin. DFT starts from a learned potential's guess (PET-MAD or PET-OMat) where that lies near the starting structure, and from the starting structure too where the guess goes far. A few collinear magnetic orders are tried wherever a moment survives, and the relaxation keeps the starting symmetry unless such an order lowers it. All this is at 0 K, for perfectly ordered crystals, without zero-point energy, spin–orbit coupling, a Hubbard U or long-range dispersion forces. Here r²SCAN relaxes each crystal first and searches its magnetic orders. HSEsol then relaxes it again on a coarser k-mesh, and its energy is corrected to the usual mesh by the change that r²SCAN shows between the two. In HSE06, where we tested it, that leaves an error of about 2 meV per atom in an insulator, and up to 20 in a metal. Where both functionals give a crystal no moments and a gap of over 0.15 eV, and r²SCAN shows that the coarser mesh displaces its structure, that is corrected in the same way.", "caveats": ["Spin–orbit coupling, which is left out, may narrow this gap. In our tests on 186 insulators with lead, pooled over methods from PBE and r²SCAN to hybrids and G₀W₀, it took 0.3 eV off the gap in the median, and up to 1.4.", "HSEsol keeps HSE06's screening length, which HSE06's authors chose partly by its agreement with 13 solids' measured band gaps, and this crystal may have been among them."]}, "values": {"volume_Å3_per_atom": 14.71, "density_g_per_cm3": 8.27, "formation_energy_eV_per_atom": -0.736, "band_gap_eV": 1.63, "least_direct_gap_eV": 1.78, "magnetic_order": "none"}, "structure": {"cell": {"a": 8.129, "b": 8.276, "c": 5.942, "beta": 132.61}, "sites": [["Pb", "4e", 0, 0.3745, 0.25], ["Cu", "4a", 0, 0, 0], ["Cu", "4c", 0.25, 0.25, 0], ["O", "8f", 0.1694, 0.1817, 0.2073]], "relaxed_in": "HSEsol", "starting_structure": "a measured one from the Crystallography Open Database", "before_relaxation": {"space_group": "C2/c", "cell": {"a": 8.222, "b": 8.289, "c": 6.015, "beta": 132.62}, "sites": [["Pb", "4e", 0, 0.3725, 0.25], ["Cu", "4a", 0, 0, 0], ["Cu", "4c", 0.25, 0.25, 0], ["O", "8f", 0.1708, 0.1833, 0.2101]]}}, "measured": ["Measured at an unlisted temperature: a = 8.222 Å, b = 8.289 Å, c = 6.015 Å and β = 132.62° (Szillat and Teske, Zeitschrift für anorganische und allgemeine Chemie 620, 1307, 1994; COD 1535315). The relaxed volume is 2.5% smaller. In the measured cell, the relaxed fractional coordinates put every atom within 0.02 Å of its measured place."], "notes_on_the_results": {"notes": ["Relaxed PbCu₂O₂: space group C2/c, 10 atoms in the primitive cell, 14.71 Å³ per atom, 8.27 g/cm³", "Neighbours: Pb has 4 O (2 at 2.23 and 2 at 2.47 Å) [PbO₄, all to one side, with angles of 79, 86, 89 and 158°]. Cu1 has 2 O at 1.84 Å (180° apart) and 6 Cu (2 at 2.90, 2 at 2.97 and 2 at 3.01 Å). Cu2 has 2 O at 1.83 Å (180° apart) and 2 Cu at 2.90 Å. O has 2 Cu at 1.83 and 1.84 Å (104° apart) and 2 Pb at 2.23 and 2.47 Å. The shortest Pb–Cu distance is 3.39 Å and Pb–Pb 3.63 Å.", "Formation energy: −0.736 eV per atom, from fcc Pb (space group Fm-3m), fcc Cu (space group Fm-3m) and O₂ molecules.", "Magnetism: no moments. No lower state with moments came from a search in r²SCAN, or from a start with high spins in HSEsol.", "r²SCAN had relaxed the crystal to 15.03 Å³ per atom.", "Band gap (HSEsol): 1.63 eV, indirect, from the zone-boundary point k = (0.5, 0.5, 0) to the zone-boundary point k = (0, 1, 0). The least direct gap is 1.78 eV, at the zone-boundary point k = (0, 1, 0). Spin–orbit coupling, which is left out, may narrow this gap. In our tests on 186 insulators with lead, pooled over methods from PBE and r²SCAN to hybrids and G₀W₀, it took 0.3 eV off the gap in the median, and up to 1.4. On this structure r²SCAN's gap is 0.94 eV, from the zone-boundary point k = (0.5, 0.5, −0.5) to the zone-boundary point k = (0, 1, 0), and its least direct gap is 1.07 eV. Here k is in the reciprocal axes of the conventional cell."]}, "run_times": {"this_calculation": ["r²SCAN single point, 4 runs (10 atoms): from 7 s (245 k-points) to 18 s (288 k-points) on 4 vCPUs, summing to 41 s.", "r²SCAN relaxation (10 atoms, 60 k-points, 7 steps): 9 s on 4 vCPUs (Intel Xeon 6975P-C).", "HSEsol single point, 4 runs (10 atoms, 60 k-points): from 68 s to 7.2 min (spin-polarised) on 16 vCPUs, summing to 12 min.", "PBEsol+U single point (10 atoms, 16 k-points, spin-polarised): 6 s on 4 vCPUs (Intel Xeon 6975P-C).", "HSEsol relaxation (10 atoms, 60 k-points, 6 steps): 3.9 min on 16 vCPUs (AMD EPYC).", "r²SCAN single point with band energies (10 atoms, 150 k-points, bands at 239 k-points): 11 s on 16 vCPUs (AMD EPYC).", "r²SCAN single point with band energies, 2 runs (10 atoms, 150 k-points): 12 s (bands at 15 k-points) and 13 s (bands at 59 k-points) on 4 vCPUs (Intel Xeon).", "HSEsol single point with band energies (10 atoms, 5×5×5 k-mesh, bands at 5 k-points): 2.4 min on 16 vCPUs (AMD EPYC).", "Together these used 5.1 vCPU-hours."]}}